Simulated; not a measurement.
{"formula": "Cr2Ni3Pt3", "space_group": "Pmmm", "property": "magnetic ground state among collinear orders", "method": {"name": "r²SCAN", "program": "dft", "known_error": "On metals of V to Ni other than oxides and halides in our tests, it told rightly whether a magnet has a net moment or is an antiferromagnet in 82 of 96, made strong magnets' net moments 14% too large on average, and gave moments to 13 of 22 that have no magnetic order. Its competing phases and elements may have used any of our builds. Put on one zero, their energies agreed within 0.13 meV per atom in nine of ten, but about one magnetic run in fifty ended in another state."}, "notes": ["The moments are spins alone, and a site's is that within a sphere whose radius is about 0.4 of its atom's shortest bond.", "A label such as Ni1 counts that element's sites, in the structure's order.", "The values with spin–orbit coupling rest on a further run, with no atom moved and the spins started along c. All the others leave it out.", "The polarisation is averaged over about 0.1 eV.", "Moments that are too large can reverse the polarisation's sign, as they do in iron.", "r²SCAN puts the magnetic metals Cr, Fe and Co too low in energy beside many of their compounds, so one that has been made can seem unstable, most of all where that element is among its competing phases.", "In our tests r²SCAN made most magnetic metals' net moments too large, a few by over half. A weak moment can be several times too large, and even a large one may not be real."], "caution": "Some of these results are doubtful; see the notes after them.", "structure": {"cell": {"a": 3.759, "b": 3.794, "c": 7.338}, "sites": [["Cr", "2q", 0, 0, 0.2443], ["Ni", "1b", 0.5, 0, 0], ["Ni", "2t", 0.5, 0.5, 0.2432], ["Pt", "1d", 0.5, 0, 0.5], ["Pt", "1e", 0, 0.5, 0], ["Pt", "1g", 0, 0.5, 0.5]], "relaxed_in": "r²SCAN", "starting_structure": "a calculated one from the Alexandria database"}, "values": {"magnetic_order": "ferrimagnetic", "kind_of_order_is_decided_in_this_method": false, "net_moment_μB_per_formula_unit": 4.53, "magnetisation_T": 0.5, "site_moments_μB": {"Cr": 2.93, "Ni1": -0.39, "Ni2": -0.53, "Pt1": -0.1, "Pt2": -0.13, "Pt3": -0.11}, "spin_polarisation_at_fermi_level_percent": 90, "with_spin_orbit": {"sizes_of_spin_moments_μB": {"Cr": 2.91, "Ni": {"from": 0.36, "to": 0.51}}, "net_spin_moment_μB_per_formula_unit": 4.54}, "without_it_on_the_same_k_points": {"sizes_of_spin_moments_μB": {"Cr": 2.92, "Ni": {"from": 0.39, "to": 0.54}}, "net_spin_moment_μB_per_formula_unit": 4.5}, "list_of_orders": [{"order": "parallel spins on Cr with Ni1 and Ni2 opposed", "energy_meV_per_magnetic_atom": -7.2}, {"order": "spins opposed in all of the Cr–Cr pairs at 3.58 Å, all at 3.75 Å and all at 3.78 Å", "energy_meV_per_magnetic_atom": -2.5}, {"order": "parallel spins", "energy_meV_per_magnetic_atom": 0}, {"order": "spins opposed in none of the Cr–Cr pairs at 3.58 Å, all at 3.75 Å and none at 3.78 Å", "energy_meV_per_magnetic_atom": 12.0}]}, "ground_state": {"method": "r²SCAN", "program": "dft", "energy_above_hull_meV_per_atom": 79}, "notes_on_the_results": {"notes": ["By their coarse meshes of k-points, the list's energies can be several meV off.", "The magnetic order is undecided, since the lowest states are too close to rank with confidence. One of them has a net moment of 1.6 μB per formula unit, and the values are for another. Spins are opposed in all of the Cr–Ni2 pairs at 2.67 Å and in none of the Ni2–Ni2 pairs at 3.57 Å.", "This is the lowest state found from 18 collinear starts. The list's distances and energies, per magnetic atom, are from rougher runs with fewer k-points, on the structure relaxed from parallel spins. With the two compared states relaxed and with the full k-points, the best other state whose large spins aren't parallel lies 3.3 meV per magnetic atom higher. The list leaves out further states, from +22 up. The atoms that count as magnetic here are all of the Cr and 2/3 of the Ni."]}}